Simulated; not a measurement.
{"formula": "Tl2CeS2Br2", "space_group": "I4/mmm", "property": "spin–orbit splittings at the band edges", "method": {"name": "r²SCAN with spin–orbit coupling", "program": "dft", "known_error": "In our tests on 11 semiconductors with no atom heavier than tellurium, r²SCAN's split-off energies were typically 5% under the measured ones (in Carrier and Wei, arXiv:cond-mat/0403409), while its gaps are usually too narrow, and its spin splittings have had only one test against measurement (Sakano et al., arXiv:1205.3005)."}, "notes": ["The bands, and so the gap, were made self-consistent with spin–orbit coupling, with no atom moved.", "The crystal has an inversion, which with time reversal keeps every level twofold, so no band's spins are split.", "Coordinates of k are in the reciprocal axes of the conventional cell.", "The remaining notes are on the crystal's structure and ground state.", "r²SCAN leaves the 4f electron of trivalent Ce at the Fermi level, which can make an insulator a metal. A partly filled 4f shell has several states in r²SCAN, and a calculation can end in one that is up to 0.1 eV per atom above the lowest.", "Without spin–orbit coupling, a narrow gap in r²SCAN+rVV10 of a compound of Sb, Te, Hg or Tl can be too wide as well as too narrow.", "With spin–orbit coupling a gap in r²SCAN+rVV10 is usually too narrow, so it needn't be nearer the real one than the gap without."], "caution": "The crystal's structure or ground state is in some doubt; see the notes after the results.", "values": {"r²SCAN_gap_without_the_coupling_eV": 0.93, "r²SCAN_gap_with_the_coupling_eV": 0.82, "valence_top_at": "zone-boundary point k = (0.5, 0.5, 0)", "conduction_bottom_at": "zone-boundary point k = (0.5, 0.5, 0)", "valence_spin_splitting_meV": 0, "valence_spin_splitting_coefficient_α_eV_Å": 0, "conduction_spin_splitting_meV": 0, "conduction_spin_splitting_coefficient_α_eV_Å": 0}, "structure": {"cell": {"a": 5.292, "c": 16.461}, "sites": [["Tl", "4e", 0, 0, 0.3758], ["Ce", "2a", 0, 0, 0], ["S", "4c", 0, 0.5, 0], ["Br", "4e", 0, 0, 0.1728]], "relaxed_in": "r²SCAN+rVV10", "starting_structure": "a calculated one from the Alexandria database"}, "ground_state": {"method": "r²SCAN+rVV10", "program": "dft", "energy_above_hull_meV_per_atom": 122, "magnetic_order": "none"}, "notes_on_the_results": {"notes": ["Without the coupling, neither edge is a threefold level that lies clear of the other bands, so no split-off energy is given.", "The remaining notes are on the crystal's structure and ground state.", "Its Ce comes out tetravalent, with no moment, which is doubtful in a compound without N, O, F or Cl: in our tests Ce was trivalent in all 30 such compounds that had a gap and a measured structure, though most of their formulas ask for that. So the real crystal, if it exists, may have moments on Ce, and then a narrower gap or none, whatever the method's usual error."]}, "run_times": {"this_property": ["r²SCAN single point, 2 runs (7 atoms): 6 s (36 k-points) and 17 s (200 k-points) on 4 vCPUs (Intel Xeon).", "r²SCAN single point with band energies, 2 runs (7 atoms, 100 k-points): 16 s (bands at 62 k-points) and 17 s (bands at 13 k-points) on 4 vCPUs (Intel Xeon).", "r²SCAN+SOC single point with band energies (7 atoms, 75 k-points, with a search for the band edges over many further k-points): 14 s on 16 vCPUs (Intel Xeon).", "Together these used 7.5 vCPU-minutes."]}}